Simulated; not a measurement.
{"formula": "FeNb3S6", "space_group": "P6_322", "property": "orbital make-up of the electronic states", "method": {"name": "r²SCAN, with Löwdin's projections of the states", "program": "our DFT code", "known_error": "In our tests on 61 crystals, our DFT code and VASP agreed within 0.05 eV on a centre and 1 point on a share nine times in ten, but another choice of orbitals often changes a share by 10 to 60% of itself, and typically moves a centre by 0.1 eV, or by 0.3 for an early metal's d and 0.7 for a metal's p."}, "notes": ["Our DFT code projects the states on free atoms' orbitals, made orthogonal by Löwdin's method, and our own script averages over energy, so counts and shares are approximate.", "A shell's centre is the mean energy of the middle 80% of its filled states, over all its element's atoms, and its marks are the means around their 10% and 90% points. Its count includes its share of the bonds, so a formally empty shell has one too.", "Energies are from the Fermi level, and states are counted down to −12 eV, or −17 for Nb 4d and S 3p. A shell may have gaps between its marks, so its centre is a mean and needn't be a level. Weight in a distant band can pull a mark far out, and the centre too.", "Densities of states are of both spins, and are converged to about 5%, except beside narrow peaks and in dips. Those at the Fermi level are averaged over about 0.1 eV, so beside a steep edge they take in its tail.", "The rest of the states lies in shells that aren't named, such as most elements' outer s, or in no orbital, as between the atoms. Most metals' empty p shells aren't projected on, so their neighbours' counts and shares take in part of that weight.", "The remaining notes are on the crystal's structure and ground state.", "Without a U, r²SCAN can turn an insulating sulfide or selenide with moments into a metal, as r²SCAN did GaV₄S₈ in our tests, though most such metals had no gap in HSE06 either.", "r²SCAN can give a metal moments that are too large, or that the real one lacks, and can choose the wrong order."], "structure": {"cell": {"a": 5.804, "c": 12.241}, "sites": [["Fe", "2c", "1/3", "2/3", 0.25], ["Nb", "2a", 0, 0, 0], ["Nb", "4f", "1/3", "2/3", 0.5021], ["S", "12i", -0.0009, 0.3322, 0.6275]], "relaxed_in": "r²SCAN", "starting_structure": "a measured one from the Crystallography Open Database"}, "values": {"filled_shells": {"Fe 3d": {"electrons_per_atom": 6.4, "centre_eV": -3.18, "lower_mark_eV": -5.4, "upper_mark_eV": -0.4}, "Nb 4d": {"electrons_per_atom": 4.1, "centre_eV": null, "lower_mark_eV": null, "upper_mark_eV": -0.4}, "S 3p": {"electrons_per_atom": 4.5, "centre_eV": -3.87, "lower_mark_eV": -5.9, "upper_mark_eV": -1.8}}, "states_at_the_fermi_level_per_eV_per_atom": 0.48, "mean_states_per_eV_per_atom_in_ranges_from_the_fermi_level": {"−1.5 to 0 eV": 0.49, "−0.3 to 0 eV": 0.65, "0 to 0.3 eV": 0.27, "0 to 1.5 eV": 0.25}, "shares_at_the_fermi_level_percent": {"Nb 4d": 46, "Fe 3d": 35, "S 3p": 15, "the rest": 4}, "states_at_the_fermi_level_per_eV_per_atom_of_its_element": {"Fe 3d": 1.71, "Nb 4d": 0.74, "S 3p": 0.12}}, "ground_state": {"method": "r²SCAN", "program": "our DFT code", "energy_above_hull_meV_per_atom": 0, "magnetic_order": "antiferromagnetic"}, "notes_on_the_results": {"notes": ["Part of Nb 4d lies far down, among the s bands, which pull its lower mark down to −9.2 eV, and can pull its centre too, which comes out at −3.12 eV, so neither is given as a value.", "Within 1.5 eV of the Fermi level the density of states, per eV and atom and averaged over about 0.1 eV, is highest (0.79) at −0.65 eV. It stays above half of that from −0.88 to +0.08 eV. Within 1.5 eV of the Fermi level it is lowest (0.040) at +0.55 eV."]}, "run_times": {"this_property": ["Our DFT code, r²SCAN single point with density of states (40 atoms, 196 k-points, 1,008-point k-mesh for the density of states, spin-polarised): 37 min on 16 vCPUs (AMD EPYC)."]}}